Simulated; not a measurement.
{"formula": "Hf(SO4)2", "space_group": "Pnma", "property": "Bader charges", "method": {"name": "r²SCAN, with Bader's analysis of the density", "program": "our DFT code", "known_error": "In our tests on over 100 crystals, our DFT code's and VASP's mean charges of an element differed by 0.01 e in the median, and by about 0.3 e at most, in perchlorates, where our DFT code's match a calculation with all the electrons."}, "notes": ["A Bader charge is not an oxidation state: in a salt it's usually smaller, and in an alloy it also counts how the atoms share the space.", "Our own script averages the atoms' charges, and gives any maximum of the density on a bond between two like atoms of a non-metal or metalloid to those atoms.", "The values leave out spin–orbit coupling.", "The remaining notes are on the crystal's structure and ground state.", "The gap in r²SCAN is typically 20 to 30% too narrow, by our tests."], "values": {"mean_charges_e": {"Hf": 2.91, "S": 4.17, "O": -1.41}, "mean_basin_volumes_Å3": {"Hf": 9.8, "S": 3.3, "O": 13.9}}, "structure": {"cell": {"a": 8.594, "b": 5.447, "c": 10.913}, "sites": [["Hf", "4c", 0.2448, 0.25, 0.1036], ["S", "4c", 0.1467, 0.25, 0.4072], ["S", "4c", 0.4986, 0.25, 0.6554], ["O", "4c", 0.07, 0.25, 0.9677], ["O", "4c", 0.1077, 0.25, 0.746], ["O", "4c", 0.2612, 0.25, 0.307], ["O", "4c", 0.4869, 0.25, 0.1428], ["O", "8d", 0.1057, 0.5327, 0.1621], ["O", "8d", 0.1674, 0.0287, 0.4825]], "relaxed_in": "r²SCAN", "starting_structure": "a calculated one from the Materials Cloud three-dimensional crystals database, as copied in the data set Massive Atomic Diversity"}, "ground_state": {"method": "r²SCAN", "program": "our DFT code", "energy_above_hull_meV_per_atom": 0, "magnetic_order": "none"}, "run_times": {"this_property": ["Our DFT code, r²SCAN single point with Bader charges (44 atoms, 90 k-points): 37 s on 16 vCPUs (AMD EPYC)."]}}